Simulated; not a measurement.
{"formula": "Tl2WBr8", "space_group": "C2/m", "property": "band gap", "method": {"name": "HSE06, without phonons or spin–orbit coupling, but for the values that name the coupling", "program": "dft", "known_error": "We have no test on such crystals, and in our tests on other compounds of early transition metals HSE06 was usually wider than the measured gap, mostly an edge of absorption, by 0.4 to 1.0 eV."}, "notes": ["HSE06's band edges were sought on its k-mesh, at points where the ground state's bands lie at or near their edges, and where its own levels pointed to a narrower gap. So a place that symmetry doesn't fix is usually taken from those bands, and is only rough.", "The change that spin–orbit coupling makes to the gap is from HSE06 made self-consistent with it.", "In our tests on five halides of Tl or Pb, HSE06's gap with the coupling was 0.4 to 1.0 eV narrower than the measured one.", "Coordinates of k are in the reciprocal axes of the conventional cell."], "caution": "Some of these results are doubtful; see the notes after them.", "values": {"band_gap_eV": 0.3, "gap_type": "indirect", "valence_top_at": "zone-boundary point k = (0.5, 0.5, −0.5)", "conduction_bottom_at": "near k = (0.3, 0, 0.04)", "least_direct_gap_eV": 0.34, "least_direct_gap_at": "zone-boundary point k = (0.5, 0.5, −0.5)", "band_gap_with_spin_orbit_eV": 0.24, "gap_type_with_spin_orbit": "indirect, but nearly direct", "least_direct_gap_with_spin_orbit_eV": 0.25}, "structure": {"cell": {"a": 12.248, "b": 9.994, "c": 6.318, "beta": 98.71}, "sites": [["Tl", "4i", 0.3681, 0, 0.2011], ["W", "2a", 0, 0, 0], ["Br", "4i", 0.1156, 0, 0.352], ["Br", "4i", 0.3875, 0, 0.7125], ["Br", "8j", 0.1209, 0.172, 0.8775]], "relaxed_in": "r²SCAN+rVV10", "starting_structure": "a calculated one from the Alexandria database"}, "ground_state": {"method": "r²SCAN+rVV10", "program": "dft", "energy_above_hull_meV_per_atom": 87, "band_gap_eV": 0.07, "band_gap_with_spin_orbit_eV": 0.0, "magnetic_order": "none"}, "notes_on_the_results": {"notes": ["In so narrow a gap the coupling may have inverted the bands, which this calculation doesn't check.", "The remaining notes are on the crystal's structure and ground state.", "The crystal's strongest bonds, judged by their lengths, formed chains before its relaxation, and now form a three-dimensional network.", "Spin–orbit coupling takes the ground state's density of states at the Fermi level from 0.00 to 0.25 per eV per atom."]}, "run_times": {"this_property": ["HSE06 single point with band energies, 2 runs (11 atoms, 50 k-points, bands at 8 k-points): 24 s each on 32 vCPUs (Intel Xeon).", "HSE06 single point with band energies, 4 runs (11 atoms): from 10 s (12 k-points, bands at 7 k-points) to 45 s (30 k-points, bands at 7 k-points) on 16 vCPUs, summing to 1.8 min.", "HSE06 single point (11 atoms, 50 k-points): 19 s on 32 vCPUs (Intel Xeon).", "HSE06 single point, 2 runs (11 atoms): 20 s (30 k-points) and 22 s (12 k-points) on 16 vCPUs (Intel Xeon).", "HSE06+SOC single point with band energies, 2 runs (11 atoms, 30 k-points): 2.2 min (bands at 2 k-points) and 2.5 min (bands at 7 k-points) on 32 vCPUs (Intel Xeon).", "Together these used 3.8 vCPU-hours."]}}